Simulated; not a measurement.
{"subject": "Diffusion of B along the coincidence interface of Ir(111) with TiN(001)", "series": ["Solutes and the host's own atoms diffusing along the coincidence interface of Ir(111) with TiN(001), in which the moving element changes", "Diffusion of B along interfaces of Ir (fcc), in which the liner or cap changes"], "method": "Plane-wave PAW r²SCAN, at a cutoff of 570 eV, with no spin–orbit coupling, zero-point energy, tunnelling or entropy. The periodic cell has 184 sites and one defect, 9.8 Å from its images. Its size is fixed, as are the atoms at its second interface, 13.5 Å away through the Ir and 8.8 Å on the other side. The perfect crystal's cell has 108 sites, and meshes that are about as dense. A learned potential proposed the defect's forms and the hops between them, some of several atoms at once, from 4.5 Å into the Ir, where heights are negative, to 1.0 Å beyond the interface. The guest wasn't tried on the sites of the TiN or inside that, where it may lie lower. An optimiser of ours then relaxed on r²SCAN's forces the forms that might be lowest, and the forms and saddles of the lowest routes, aiming at 0.03 eV/Å, on 4 k-points and with a Gaussian smearing of 0.25 eV. Those runs had no spin. Hops in which atoms pass from site to site in a ring round the cell were left out. Each relaxed hop was traced from end to end, in steps that move no atom by more than about 1 Å, so a short one may have no points but its ends and its top. No frequencies were calculated. Each energy is a single point on 25 k-points, with a search for lower electronic states, extrapolated from a smearing of 0.15 eV. There the program solves a few k-points and interpolates to the rest, and the search's trials take a coarser mesh. The other methods are such single points on r²SCAN's deciding structures, on 25 k-points, scaled to their own volume of Ir: PBEsol (480 eV, lengths × 0.9959) and RPBE (480 eV, lengths × 1.011). Lengths, charges and moments are r²SCAN's. A route is a chain of hops that carries B on without end, at least partly along the named direction, and its migration barrier is its highest point over that defect's lowest form. Each activation energy counts from the lowest state in its own cell, so where the interface binds the mover it can have a higher one than the crystal and still carry more. An activation energy adds the cost of forming that defect from the lowest state of B in the same cell, with the host's atoms taken from or given to the perfect crystal. B was made to travel only as an interstitial.", "known_errors": "In random cases without a gap, a second search, twice as hard and on another potential, changed the easiest direction's value by 0.03 eV on average (2% of the mean value), and by over 0.1 eV in 4 of 32, and the other direction's by 0.02 eV on average (1% of the mean value), and by over 0.1 eV in 3 of 32. In tests, mostly of metals' grain boundaries, a new search in a cell of about twice the area changed the easiest direction's value by 0.15 eV on average (8% of the mean value), and by over 0.1 eV in 7 of 12, and the other direction's by 0.13 eV on average (6% of the mean value), and by over 0.1 eV in 3 of 11. One ordered boundary or interface at 0 K isn't a real one, which is more disordered and has many routes.", "lab_check": "This sort missed its lab check, of activation energies along wires' interfaces. Differences between liners or caps were off by 0.39 eV, or 128% of their measured size. Real liners and caps are often amorphous, and ours are crystals.", "clean_interface": {"method": "r²SCAN", "surface_cells_of_wire_and_partner": [16, 11], "angle_between_their_shortest_lattice_vectors_deg": 4.3, "wire_strain_percent": 0, "partner_principal_strains_percent": [3.6, 0.3], "wire_thickness_A": 13.5, "partner_thickness_A": 8.8, "wire_atoms_in_a_full_layer": 16, "wire_atoms_added_at_the_interface": 0, "wires_outer_layers": [{"atoms": 16, "spacing_from_the_partners_first_layer_A": 2.41}], "pairs_across_the_interface": {"Ir-N": {"shortest_A": 2.13, "within_2.54_A": {"pairs_per_nm2": 3.9, "mean_A": 2.17}}, "Ir-Ti": {"shortest_A": 2.52, "within_3.61_A": {"pairs_per_nm2": 42.0, "mean_A": 2.97}}}, "work_of_separation_J_m2": 2.15, "work_of_parting_one_layer_within_the_wire_J_m2": 4.03, "found_by": "learned potentials' searches over translations and the number of the wire's atoms, with the lowest forms relaxed in r²SCAN. The orientation and termination were chosen, and the interface was kept sharp."}, "in_the_perfect_crystal": [{"defect": "B on a site", "searched": {"PET-MAD": {"starts": 5, "forms": 1}, "r²SCAN": {"forms": 1}}, "forms": [{"form": "A", "B": {"neighbours_A": {"Ir": [2.04, 2.04, 2.04, 2.05, 2.47]}, "next_atom_beyond_those_A": 3.06, "Voronoi_volume_A3": 12.5, "from_the_nearest_Ir_site_A": 1.39, "Bader_charge_e": 0.48}, "over_the_lowest_form_eV": {"r²SCAN": 0.0}}], "lowest_form_over_the_lowest_state_of_B_here_eV": {"r²SCAN": 0.61, "PBEsol": 0.79, "RPBE": 0.68}}, {"defect": "B as an interstitial", "searched": {"PET-MAD": {"starts": 23, "forms": 2, "paths": 8}, "r²SCAN": {"forms": 2, "paths": 1}}, "forms": [{"form": "A", "B": {"neighbours_A": {"Ir": [2.05, 2.05, 2.05, 2.05, 2.05, 2.05]}, "next_atom_beyond_those_A": 3.36, "Voronoi_volume_A3": 8.7, "Bader_charge_e": 0.39}, "over_the_lowest_form_eV": {"r²SCAN": 0.0}}, {"form": "B", "B": {"neighbours_A": {"Ir": [1.92, 1.93, 1.93, 1.93]}, "next_atom_beyond_those_A": 3.2, "Voronoi_volume_A3": 10.5, "Bader_charge_e": 1.04}, "over_the_lowest_form_eV": {"r²SCAN": 2.33}}], "lowest_form_over_the_lowest_state_of_B_here_eV": {"r²SCAN": 0.0, "PBEsol": 0.0, "RPBE": 0.0}, "main_hops": [{"hop": 1, "between_forms": ["A", "B"], "atoms_that_move_A": [["B", 1.66]], "B_at_the_top": {"neighbours_A": {"Ir": [1.89, 1.89, 1.89, 2.1]}, "next_atom_beyond_those_A": 2.86, "Voronoi_volume_A3": 10.2, "Bader_charge_e": 1.07}, "top_over_its_two_ends_eV": {"r²SCAN": [2.4, 0.07]}, "top_over_the_lowest_form_eV": {"r²SCAN": 2.4}}], "lowest_route_in_any_direction": {"hops_in_a_repeat": 2, "repeat_A": 2.72, "highest_hop": 1, "migration_barrier_eV": {"r²SCAN": 2.4, "PBEsol": 2.5, "RPBE": 2.26}}}], "at_the_interface": [{"defect": "B on a site", "searched": {"PET-MAD": {"starts": 48, "forms": 33}, "r²SCAN": {"forms": 1}}, "forms": [{"form": "A", "B": {"height_A": -1.49, "neighbours_A": {"Ir": [2.05, 2.1, 2.15, 2.18]}, "next_atom_beyond_those_A": 2.64, "Voronoi_volume_A3": 12.7, "from_the_nearest_Ir_site_A": 1.04, "Bader_charge_e": 0.39}, "over_the_lowest_form_eV": {"r²SCAN": 0.0}}], "lowest_form_over_the_lowest_state_of_B_here_eV": {"r²SCAN": 2.24, "PBEsol": 2.52, "RPBE": 2.15}}, {"defect": "B as an interstitial", "searched": {"PET-MAD": {"starts": 224, "forms": 52, "paths": 729}, "r²SCAN": {"forms": 12, "paths": 11, "further_tops_looked_at": 14}}, "forms": [{"form": "A", "B": {"height_A": 0.01, "neighbours_A": {"N": [1.42]}, "next_atom_beyond_those_A": 2.05, "Voronoi_volume_A3": 8.9, "Bader_charge_e": 0.95}, "over_the_lowest_form_eV": {"r²SCAN": 0.0}}, {"form": "B", "B": {"height_A": 0.02, "neighbours_A": {"N": [1.41]}, "next_atom_beyond_those_A": 2.08, "Voronoi_volume_A3": 8.8, "Bader_charge_e": 0.91}, "over_the_lowest_form_eV": {"r²SCAN": 0.13}}, {"form": "C", "B": {"height_A": 0.02, "neighbours_A": {"N": [1.41]}, "next_atom_beyond_those_A": 2.05, "Voronoi_volume_A3": 8.9, "Bader_charge_e": 0.93}, "over_the_lowest_form_eV": {"r²SCAN": 0.16}}, {"form": "D", "B": {"height_A": -0.01, "neighbours_A": {"N": [1.42]}, "next_atom_beyond_those_A": 2.04, "Voronoi_volume_A3": 9.0, "Bader_charge_e": 0.95}, "over_the_lowest_form_eV": {"r²SCAN": 0.33}}, {"form": "E", "B": {"height_A": 0.02, "neighbours_A": {"N": [1.4]}, "next_atom_beyond_those_A": 2.01, "Voronoi_volume_A3": 8.9, "Bader_charge_e": 0.92}, "over_the_lowest_form_eV": {"r²SCAN": 0.5}}], "lowest_form_over_the_lowest_state_of_B_here_eV": {"r²SCAN": 0.0, "PBEsol": 0.0, "RPBE": 0.0}, "main_hops": [{"hop": 1, "between_forms": ["D", "E"], "atoms_that_move_A": [["B", 3.1]], "B_at_the_top": {"height_A": 0.24, "neighbours_A": {"N": [1.49]}, "next_atom_beyond_those_A": 1.92, "Voronoi_volume_A3": 8.2, "Bader_charge_e": 0.93}, "top_over_its_two_ends_eV": {"r²SCAN": [2.12, 1.96]}, "top_over_the_lowest_form_eV": {"r²SCAN": 2.46}}, {"hop": 2, "between_forms": ["C", "D"], "atoms_that_move_A": [["B", 3.53]], "B_at_the_top": {"height_A": 0.29, "neighbours_A": {"N": [1.54, 1.75]}, "next_atom_beyond_those_A": 2.06, "Voronoi_volume_A3": 7.9, "Bader_charge_e": 0.93}, "top_over_its_two_ends_eV": {"r²SCAN": [2.47, 2.29]}, "top_over_the_lowest_form_eV": {"r²SCAN": 2.62}}, {"hop": 3, "between_forms": ["B", "C"], "atoms_that_move_A": [["B", 2.92]], "B_at_the_top": {"height_A": -0.22, "neighbours_A": {"Ir": [1.93, 1.99, 2.23], "N": [2.11, 2.53], "Ti": [2.12, 2.34]}, "next_atom_beyond_those_A": 3.0, "Voronoi_volume_A3": 9.4, "Bader_charge_e": 0.34}, "top_over_its_two_ends_eV": {"r²SCAN": [2.61, 2.59]}, "top_over_the_lowest_form_eV": {"r²SCAN": 2.74}}, {"hop": 4, "between_forms": ["B", "E"], "atoms_that_move_A": [["B", 2.91]], "B_at_the_top": {"height_A": -0.32, "neighbours_A": {"Ir": [1.91, 1.97], "N": [2.14], "Ti": [2.15]}, "next_atom_beyond_those_A": 2.38, "Voronoi_volume_A3": 9.6, "Bader_charge_e": 0.39}, "top_over_its_two_ends_eV": {"r²SCAN": [2.76, 2.39]}, "top_over_the_lowest_form_eV": {"r²SCAN": 2.89}}], "lowest_route_along_[-101]": {"hops_in_a_repeat": 4, "repeat_A": {"[-101]": 2.72, "[1-21]": 9.42}, "highest_hop": 4, "migration_barrier_eV": {"r²SCAN": 2.89, "PBEsol": 2.83, "RPBE": 2.65}}, "lowest_route_along_[1-21]": {"hops_in_a_repeat": 4, "repeat_A": {"[-101]": 2.72, "[1-21]": 9.42}, "highest_hop": 4, "migration_barrier_eV": {"r²SCAN": 2.89, "PBEsol": 2.83, "RPBE": 2.65}}}], "result": {"in the perfect crystal": {"carried_in_r²SCAN_by": "B as an interstitial", "activation_energy_eV": {"r²SCAN": 2.4, "PBEsol": 2.5, "RPBE": 2.26}}, "along [-101]": {"carried_in_r²SCAN_by": "B as an interstitial", "activation_energy_eV": {"r²SCAN": 2.89, "PBEsol": 2.83, "RPBE": 2.65}}, "along [1-21]": {"carried_in_r²SCAN_by": "B as an interstitial", "activation_energy_eV": {"r²SCAN": 2.89, "PBEsol": 2.83, "RPBE": 2.65}}, "segregation_energy_eV_negative_if_bound": {"r²SCAN": -2.46, "PBEsol": -2.68, "RPBE": -2.3}, "easiest_top_over_the_lowest_state_in_the_perfect_crystal_eV": {"r²SCAN": 0.43, "PBEsol": 0.15, "RPBE": 0.35}, "easiest_direction_less_the_perfect_crystal_eV": {"r²SCAN": 0.49, "PBEsol": 0.33, "RPBE": 0.39}, "agreement": "The methods agree on the sign. In r²SCAN, PBEsol and RPBE the activation energy is higher along the interface. They span 0.16 eV, or 33% of the largest.", "with_the_segregation_energy_counted": {"about": "That difference plus the segregation energy is the change in the activation energy of the flux of B, while it's dilute and in equilibrium with the perfect crystal. A strongly bound one soon fills its sites, and then gains less.", "easiest_direction_less_the_perfect_crystal_eV": {"r²SCAN": -1.97, "PBEsol": -2.35, "RPBE": -1.91}, "agreement": "The methods agree on the sign. In r²SCAN, PBEsol and RPBE that flux has a lower activation energy along the interface. They span 0.44 eV, or 19% of the largest."}, "log10_rates": {"about": "The common logarithm of (kT/h) exp(−E/kT), per second, with that activation energy as E. The prefactor is assumed, and entropies and correlation are left out, so it may be off by a few powers of ten.", "at_100_C": {"easiest direction": {"r²SCAN": -26.1, "PBEsol": -25.3, "RPBE": -22.9, "spread": 3.2}, "perfect crystal": {"r²SCAN": -19.5, "PBEsol": -20.9, "RPBE": -17.6, "spread": 3.3}}, "at_400_C": {"easiest direction": {"r²SCAN": -8.5, "PBEsol": -8.0, "RPBE": -6.7, "spread": 1.8}, "perfect crystal": {"r²SCAN": -4.8, "PBEsol": -5.6, "RPBE": -3.8, "spread": 1.8}}}}, "structures": {"of": "B as an interstitial, at the interface, relaxed in r²SCAN", "cell_A": [[-2.7187, 9.4178, 0.0], [-10.8748, 0.0, 0.0], [0.2571, 1.3973, 22.3014]], "interface_at_z_A": 11.15, "symbols": "Ir Ir Ir Ir Ir Ir Ir Ir Ir Ir Ir Ir Ir Ir Ir Ir Ti N Ti N Ti N Ti N Ti N Ti N Ti N Ti N Ti N Ti N Ti N Ir Ir Ir Ir Ir Ir Ir Ir Ir Ir Ir Ir Ir Ir Ir Ir Ir Ir Ir Ir Ir Ir Ir Ir Ir Ir Ir Ir Ir Ir Ir Ir Ir Ir Ir Ir Ir Ir Ir Ir Ir Ir Ir Ir Ir Ir Ir Ir Ir Ir Ir Ir Ir Ir Ir Ir Ir Ir Ir Ir Ir Ir Ir Ir Ir Ir Ir Ir Ir Ir Ir Ir Ir Ir Ir Ir Ir Ir Ir Ir N N N N N N N N N N N Ti Ti Ti Ti Ti Ti Ti Ti Ti Ti Ti Ti N Ti N Ti N Ti N Ti N Ti N Ti N Ti N Ti N Ti N Ti N Ti N Ti N Ti N Ti N Ti N Ti N Ti N Ti N Ti N Ti N Ti N B", "lowest_form_A": [[5.64, -7.23, 20.87], [4.22, -4.86, 20.9], [2.88, -2.5, 21.18], [1.54, -0.16, 21.24], [8.39, -7.2, 21.12], [6.99, -4.83, 21.12], [5.62, -2.49, 21.13], [4.29, -0.17, 20.91], [11.13, -7.21, 20.89], [9.7, -4.83, 20.84], [8.35, -2.45, 20.89], [7.03, -0.14, 21.14], [2.91, -7.22, 21.27], [12.44, -4.86, 21.28], [11.09, -2.5, 21.24], [9.74, -0.16, 21.19], [8.0, -3.96, 18.77], [10.11, -4.37, 18.76], [10.46, -2.0, 18.84], [1.76, -2.56, 18.61], [9.67, -6.52, 18.77], [11.78, -6.96, 18.81], [12.21, -4.51, 18.84], [3.54, -5.06, 18.79], [3.95, -3.01, 18.84], [5.96, -3.45, 18.52], [8.66, 0.41, 18.85], [10.9, -0.01, 18.61], [3.19, -7.45, 18.81], [5.22, -7.68, 18.72], [5.65, -5.52, 18.77], [7.66, -6.02, 18.47], [2.19, -0.53, 18.81], [4.23, -0.82, 18.7], [7.31, -8.08, 18.77], [6.63, 0.84, 18.51], [6.28, -1.28, 18.84], [8.4, -1.81, 18.75], [3.98, 0.01, 0.94], [5.33, -7.05, 0.95], [3.98, -4.7, 1.04], [2.64, -2.32, 1.08], [6.73, 0.06, 1.0], [8.09, -7.02, 0.98], [6.73, -4.68, 0.99], [5.35, -2.34, 1.01], [9.44, 0.02, 1.09], [10.78, -7.05, 1.03], [9.42, -4.68, 1.01], [8.08, -2.31, 1.04], [1.29, 0.04, 1.1], [2.66, -7.03, 1.12], [12.17, -4.7, 1.14], [10.81, -2.35, 1.13], [5.35, -0.75, 3.2], [6.72, -7.82, 3.2], [5.37, -5.47, 3.22], [4.01, -3.1, 3.26], [8.06, -0.76, 3.25], [9.41, -7.82, 3.23], [8.06, -5.47, 3.21], [6.71, -3.11, 3.21], [10.81, -0.76, 3.28], [12.16, -7.82, 3.26], [10.78, -5.47, 3.26], [9.41, -3.12, 3.26], [2.66, -0.75, 3.27], [4.03, -7.81, 3.28], [2.67, -5.46, 3.31], [1.3, -3.11, 3.29], [6.68, -1.53, 5.45], [8.05, -8.59, 5.46], [6.7, -6.24, 5.48], [5.35, -3.89, 5.5], [9.43, -1.54, 5.43], [10.78, -8.59, 5.42], [9.41, -6.24, 5.44], [8.05, -3.89, 5.45], [1.3, -1.52, 5.49], [2.66, -8.59, 5.46], [12.16, -6.24, 5.45], [10.8, -3.89, 5.44], [4.0, -1.53, 5.5], [5.38, -8.59, 5.5], [4.02, -6.23, 5.51], [2.66, -3.88, 5.52], [8.07, -2.29, 7.61], [6.7, 0.06, 7.62], [8.07, -7.01, 7.68], [6.71, -4.68, 7.7], [10.79, -2.31, 7.61], [9.42, 0.03, 7.6], [10.8, -7.03, 7.61], [9.44, -4.66, 7.61], [2.65, -2.29, 7.79], [1.3, 0.06, 7.67], [2.65, -7.01, 7.64], [12.15, -4.66, 7.66], [5.35, -2.33, 7.71], [4.0, 0.04, 7.77], [5.39, -7.02, 7.8], [4.03, -4.66, 7.8], [9.36, -3.12, 9.83], [8.03, -0.75, 9.82], [9.46, -7.82, 9.83], [8.12, -5.46, 9.86], [12.11, -3.12, 9.89], [10.75, -0.67, 9.8], [12.17, -7.8, 9.82], [10.81, -5.48, 9.83], [3.97, -3.12, 10.2], [2.6, -0.74, 10.18], [3.97, -7.83, 9.89], [2.59, -5.48, 9.87], [6.73, -3.09, 9.87], [5.37, -0.75, 9.9], [6.78, -7.84, 10.18], [5.36, -5.49, 10.24], [3.86, -3.04, 12.37], [6.35, -1.37, 12.53], [5.54, -5.6, 12.37], [8.06, -3.92, 12.57], [10.52, -2.19, 12.56], [7.26, -8.14, 12.32], [9.77, -6.44, 12.56], [12.22, -4.74, 12.61], [8.78, 0.42, 12.54], [3.03, -7.24, 12.57], [2.14, -0.49, 12.34], [1.84, -2.65, 12.41], [4.26, -0.88, 12.27], [3.41, -5.22, 12.3], [5.94, -3.48, 12.3], [8.31, -1.87, 12.17], [5.14, -7.72, 12.27], [7.69, -6.08, 12.28], [10.12, -4.43, 12.15], [6.77, 0.7, 12.24], [11.84, -6.77, 12.14], [10.77, 0.2, 12.29], [3.85, -3.03, 14.52], [5.94, -3.47, 14.45], [6.33, -1.32, 14.48], [8.42, -1.75, 14.53], [5.53, -5.59, 14.48], [7.66, -6.04, 14.44], [8.06, -3.92, 14.49], [10.14, -4.32, 14.58], [10.51, -2.14, 14.53], [1.74, -2.6, 14.49], [7.28, -8.16, 14.45], [6.68, 0.82, 14.44], [9.82, -6.49, 14.49], [11.86, -6.88, 14.6], [12.24, -4.72, 14.56], [3.46, -5.15, 14.54], [8.78, 0.4, 14.5], [10.88, -0.02, 14.46], [3.07, -7.31, 14.56], [5.18, -7.73, 14.45], [2.1, -0.46, 14.46], [4.21, -0.88, 14.45], [5.93, -3.4, 16.58], [8.06, -3.88, 16.64], [8.4, -1.76, 16.65], [10.5, -2.17, 16.66], [7.66, -6.05, 16.54], [9.77, -6.45, 16.64], [10.14, -4.3, 16.69], [12.25, -4.75, 16.73], [1.78, -2.55, 16.6], [3.85, -3.0, 16.63], [6.68, 0.78, 16.58], [8.77, 0.38, 16.67], [11.87, -6.87, 16.75], [3.08, -7.28, 16.71], [3.46, -5.18, 16.69], [5.56, -5.59, 16.59], [10.86, -0.02, 16.62], [2.12, -0.44, 16.61], [5.2, -7.74, 16.58], [7.28, -8.15, 16.58], [4.22, -0.84, 16.57], [6.31, -1.31, 16.64], [10.66, -2.2, 11.16]], "top_of_the_easiest_route_A": [[5.64, -7.23, 20.87], [4.22, -4.86, 20.9], [2.88, -2.5, 21.18], [1.54, -0.16, 21.24], [8.39, -7.2, 21.12], [6.99, -4.83, 21.12], [5.62, -2.49, 21.13], [4.29, -0.17, 20.91], [11.13, -7.21, 20.89], [9.7, -4.83, 20.84], [8.35, -2.45, 20.89], [7.03, -0.14, 21.14], [2.91, -7.22, 21.27], [12.44, -4.86, 21.28], [11.09, -2.5, 21.24], [9.74, -0.16, 21.19], [8.0, -3.96, 18.77], [10.11, -4.37, 18.76], [10.46, -2.0, 18.84], [1.76, -2.56, 18.61], [9.67, -6.52, 18.77], [11.78, -6.96, 18.81], [12.21, -4.51, 18.84], [3.54, -5.06, 18.79], [3.95, -3.01, 18.84], [5.96, -3.45, 18.52], [8.66, 0.41, 18.85], [10.9, -0.01, 18.61], [3.19, -7.45, 18.81], [5.22, -7.68, 18.72], [5.65, -5.52, 18.77], [7.66, -6.02, 18.47], [2.19, -0.53, 18.81], [4.23, -0.82, 18.7], [7.31, -8.08, 18.77], [6.63, 0.84, 18.51], [6.28, -1.28, 18.84], [8.4, -1.81, 18.75], [3.96, -0.01, 0.92], [5.31, -7.07, 0.93], [3.96, -4.72, 1.03], [2.62, -2.33, 1.08], [6.71, 0.04, 1.0], [8.07, -7.04, 0.97], [6.71, -4.7, 0.99], [5.32, -2.35, 1.0], [9.42, 0.01, 1.08], [10.77, -7.06, 1.03], [9.4, -4.69, 1.0], [8.06, -2.33, 1.03], [1.26, 0.02, 1.11], [2.64, -7.05, 1.13], [12.15, -4.71, 1.14], [10.79, -2.36, 1.13], [5.32, -0.77, 3.18], [6.68, -7.85, 3.17], [5.34, -5.49, 3.2], [3.98, -3.13, 3.24], [8.02, -0.78, 3.24], [9.38, -7.84, 3.22], [8.04, -5.49, 3.2], [6.68, -3.13, 3.2], [10.78, -0.78, 3.27], [12.13, -7.84, 3.26], [10.75, -5.5, 3.25], [9.39, -3.14, 3.24], [2.62, -0.77, 3.26], [4.0, -7.83, 3.29], [2.64, -5.48, 3.31], [1.27, -3.14, 3.29], [6.65, -1.55, 5.42], [8.01, -8.62, 5.44], [6.66, -6.3, 5.41], [5.31, -3.93, 5.45], [9.4, -1.57, 5.42], [10.76, -8.62, 5.42], [9.39, -6.27, 5.44], [8.02, -3.92, 5.42], [1.26, -1.56, 5.5], [2.63, -8.61, 5.46], [12.13, -6.26, 5.46], [10.77, -3.92, 5.44], [3.95, -1.56, 5.46], [5.33, -8.63, 5.51], [3.99, -6.27, 5.52], [2.62, -3.91, 5.53], [7.98, -2.35, 7.6], [6.67, 0.03, 7.61], [8.02, -7.06, 7.63], [6.7, -4.76, 7.56], [10.73, -2.36, 7.63], [9.41, 0.0, 7.58], [10.75, -7.06, 7.62], [9.38, -4.68, 7.62], [2.61, -2.34, 7.84], [1.24, 0.0, 7.7], [2.6, -7.05, 7.66], [12.1, -4.7, 7.66], [5.28, -2.33, 7.6], [3.96, -0.0, 7.72], [5.35, -7.06, 7.84], [3.99, -4.69, 7.82], [9.3, -3.14, 9.85], [8.01, -0.66, 9.77], [9.35, -7.84, 9.82], [8.01, -5.52, 9.81], [11.95, -3.16, 9.87], [10.66, -0.79, 9.83], [12.1, -7.83, 9.86], [10.72, -5.49, 9.85], [3.78, -3.19, 10.32], [2.48, -0.83, 10.21], [3.88, -7.92, 9.89], [2.5, -5.54, 9.87], [6.37, -3.37, 9.7], [5.31, -0.82, 9.87], [6.69, -7.93, 10.18], [5.21, -5.64, 10.32], [3.88, -3.02, 12.41], [6.36, -1.33, 12.52], [5.56, -5.56, 12.4], [8.11, -3.95, 12.6], [10.57, -2.16, 12.59], [7.28, -8.14, 12.34], [9.8, -6.41, 12.56], [12.23, -4.7, 12.61], [8.83, 0.41, 12.57], [3.05, -7.21, 12.59], [2.13, -0.45, 12.36], [1.67, -2.56, 12.34], [4.24, -0.83, 12.25], [3.4, -5.16, 12.31], [6.03, -3.44, 12.37], [8.6, -1.72, 12.51], [5.12, -7.68, 12.29], [7.78, -6.08, 12.26], [10.18, -4.28, 12.12], [6.8, 0.71, 12.24], [11.88, -6.75, 12.17], [10.86, 0.14, 12.23], [3.83, -3.0, 14.46], [5.97, -3.45, 14.46], [6.34, -1.31, 14.48], [8.45, -1.74, 14.57], [5.55, -5.57, 14.46], [7.68, -6.04, 14.45], [8.12, -3.93, 14.5], [10.17, -4.3, 14.61], [10.57, -2.12, 14.57], [1.76, -2.58, 14.49], [7.29, -8.14, 14.45], [6.71, 0.84, 14.44], [9.84, -6.48, 14.48], [11.88, -6.86, 14.59], [12.24, -4.7, 14.56], [3.48, -5.13, 14.54], [8.82, 0.46, 14.54], [10.91, 0.0, 14.49], [3.09, -7.3, 14.56], [5.2, -7.71, 14.46], [2.11, -0.44, 14.49], [4.22, -0.86, 14.45], [5.94, -3.39, 16.58], [8.07, -3.88, 16.64], [8.42, -1.75, 16.64], [10.52, -2.16, 16.7], [7.68, -6.02, 16.55], [9.78, -6.44, 16.64], [10.16, -4.29, 16.7], [12.26, -4.74, 16.73], [1.78, -2.54, 16.62], [3.86, -2.99, 16.61], [6.68, 0.78, 16.58], [8.78, 0.4, 16.68], [11.88, -6.86, 16.76], [3.1, -7.27, 16.71], [3.47, -5.16, 16.7], [5.56, -5.58, 16.59], [10.88, -0.01, 16.64], [2.14, -0.42, 16.62], [5.22, -7.72, 16.59], [7.3, -8.15, 16.58], [4.24, -0.84, 16.58], [6.32, -1.3, 16.64], [7.35, -2.19, 10.83]]}, "run_times": ["search for forms and paths on the learned potential PET-MAD, 19 runs (108 to 185 atoms): 3 to 1,751 s each on 8 vCPUs (AMD EPYC, Intel Xeon).", "search for forms and paths on the learned potential PET-MAD (185 atoms): 9,181 s on 16 vCPUs (AMD EPYC).", "force constants on the learned potential PET-MAD, from which DFT's optimiser starts, 10 runs (184 to 185 atoms): 61 to 425 s each on 8 vCPUs (AMD EPYC, Intel Xeon).", "r²SCAN relaxations of forms, paths and saddles in the DFT code, 14 runs (184 to 185 atoms): 14 to 210 s each on one H100.", "r²SCAN single point, with a search for lower electronic states, in the DFT code, 13 runs (109 to 185 atoms): 42 to 62 s each on one H100.", "PBEsol stresses of the perfect crystal, for its lattice, in the DFT code (1 atoms): 5 s on 16 vCPUs (AMD EPYC).", "PBEsol single point, with a search for lower electronic states, in the DFT code, 5 runs (109 to 185 atoms): 23 to 33 s each on one H100.", "RPBE stresses of the perfect crystal, for its lattice, in the DFT code (1 atoms): 5 s on 16 vCPUs (AMD EPYC).", "RPBE single point, with a search for lower electronic states, in the DFT code, 5 runs (109 to 185 atoms): 24 to 32 s each on one H100.", "r²SCAN single point, with a search for lower electronic states, in the DFT code, 2 runs (108 to 184 atoms): 49 to 58 s each on one H200.", "PBEsol single point, with a search for lower electronic states, in the DFT code, 2 runs (108 to 184 atoms): 20 to 29 s each on one H200.", "RPBE single point, with a search for lower electronic states, in the DFT code, 2 runs (108 to 184 atoms): 27 to 30 s each on one H200.", "r²SCAN relaxations of forms, paths and saddles in the DFT code, 4 runs (108 to 109 atoms): 287 to 868 s each on 8 vCPUs (AMD EPYC, Intel Xeon).", "r²SCAN single point, with a search for lower electronic states, in the DFT code (108 atoms): 1,091 s on 16 vCPUs (Intel Xeon).", "PBEsol single point, with a search for lower electronic states, in the DFT code (108 atoms): 140 s on 16 vCPUs (AMD EPYC).", "RPBE single point, with a search for lower electronic states, in the DFT code (108 atoms): 421 s on 16 vCPUs (Intel Xeon)."]}